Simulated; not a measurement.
{"series": "Ni(CO)4* → Ni(CO)3* + CO* on NiSi₂(111)", "what_changes": "the layer that covers the face", "about": "These values are gathered from the members' own records, and the series may have further members that aren't given here. A pair of members is compared in the methods that have both. The methods disagree on it if two put it in opposite orders, each by more than any stated margin, and it's otherwise too close to tell if one is within that margin. Signs are counted likewise. A percentage is null where the mean size is within the margin. Agreement between methods doesn't show that they're right.", "quantities": [{"quantity": "the top above the free molecule, in eV", "methods_and_checks": ["Plane-wave PAW DFT. rev-vdW-DF2 made the structures and vibrations, from starts that learned potentials proposed, and r²SCAN+rVV10, optB88-vdW and RPBE are single points on those structures. optB88-vdW is close kin to rev-vdW-DF2, so their agreement shows little. RPBE has no dispersion, so it binds large fragments too weakly, to the slab and to each other. A star marks what is adsorbed. Energies are electronic, with no zero-point energy unless they say so. PET-MAD ran with D3 dispersion. A covered cell keeps its whole layer, and no barrier to getting through that is counted. Against 15 barriers of small molecules on Ru, Rh, Ir and NiAl, derived from measurements (three are those of functionals that match molecular beams, one of them RPBE), the mean absolute error was 0.41 eV (46% of the mean size) in rev-vdW-DF2, 0.50 (55%) in r²SCAN+rVV10, 0.35 (39%) in optB88-vdW and 0.16 (18%) in RPBE. On average rev-vdW-DF2 put the 7 from the gas 0.56 eV (77%) too low, the 5 splittings on the surface 0.29 eV (31%) too low and the 3 recombinations 0.28 eV (22%) too high. In rev-vdW-DF2, 29 differences between them of over 0.2 eV (0.87 on average) were 58% off, and 86% had the right sign. So rev-vdW-DF2 missed our pass mark (0.2 eV and 25%, with differences under 50% off and 85% right in sign). RPBE met it. Trends between faces are barely tested. No measured case had a halogen, a precursor or a large ligand, or was on Mo or a silicide. That check is of clean faces. Among spectators only two values were checked, water's binding among O on Ru and CO's barrier to burning among O on Rh (with 0.44 of a layer, against the measured 0.5), and the mean absolute error was 0.18 eV (20% of the mean size) in rev-vdW-DF2, 0.33 (37%) in r²SCAN+rVV10, 0.18 (21%) in optB88-vdW and 0.27 (30%) in RPBE. These are too few for a pass."], "members": [{"member": "none", "rev-vdW-DF2": 0.07, "r²SCAN+rVV10": -0.01, "optB88-vdW": 0.01, "RPBE": 1.18}, {"member": "N(CH3)2*, 3 in the cell, or 2.6 a nm²", "note": "Its own record lists doubts.", "r²SCAN+rVV10": 0.25, "optB88-vdW": 0.31, "RPBE": 2.37}, {"member": "CH3*, 6 in the cell, or 5.2 a nm²", "note": "Its own record lists doubts.", "rev-vdW-DF2": 0.19, "r²SCAN+rVV10": -0.06, "optB88-vdW": 0.15, "RPBE": 1.88}, {"member": "CO*, 6 in the cell, or 5.2 a nm²", "note": "Its own record lists doubts.", "rev-vdW-DF2": -0.03, "r²SCAN+rVV10": -0.05, "optB88-vdW": -0.16, "RPBE": 1.68}, {"member": "H*, 6 in the cell, or 5.2 a nm²", "note": "Its own record lists doubts.", "rev-vdW-DF2": 0.0, "r²SCAN+rVV10": -0.16, "optB88-vdW": -0.03, "RPBE": 1.15}, {"member": "I*, 6 in the cell, or 5.2 a nm²", "note": "On the lowest proposed path DFT couldn't converge this step's saddle, so the barrier is only an estimate, which may be too high or too low.", "rev-vdW-DF2": 0.53, "r²SCAN+rVV10": 0.23, "optB88-vdW": 0.53, "RPBE": 2.6}, {"member": "Cl*, 9 in the cell, or 7.8 a nm²", "note": "In DFT a rough band between a minimum of the reactants and one of the products showed no saddle above both, so the top is the highest minimum on it.", "rev-vdW-DF2": 1.01, "r²SCAN+rVV10": 1.13, "optB88-vdW": 0.81, "RPBE": 1.21}, {"member": "Ni*, 18 in the cell, or 15.6 a nm²", "note": "The saddle's mode hardly changes the reacting Ni–C distance, so it's mainly another motion, such as a turn, a slide or an approach to the slab. Its own record lists doubts.", "rev-vdW-DF2": -1.04, "r²SCAN+rVV10": -1.42, "optB88-vdW": -1.04, "RPBE": 0.23}, {"member": "Si*, 18 in the cell, or 15.6 a nm²", "rev-vdW-DF2": 0.33, "r²SCAN+rVV10": 0.31, "optB88-vdW": 0.23, "RPBE": 1.26}]}]}